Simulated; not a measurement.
{"formula": "Sc5Zr2", "space_group": "C2/c", "property": "magnetic moments under pressure", "method": {"name": "r²SCAN, from cells of slightly less and more volume with the shape and atoms relaxed, at 0 K", "program": "dft", "known_error": "In our tests of r²SCAN on three strongly magnetic metals, the net moment's fall with pressure was within 12% of the measured one in two of them, but three times too small in YFe₂, and in 29 crystals whose d ln m/d ln V was 1 or more, another meta-GGA found no magnetic order in half, and typically differed by a factor of two in the rest."}, "caution": "The crystal's structure or ground state is in some doubt; see the notes after the results.", "structure": {"cell": {"a": 14.315, "b": 5.717, "c": 8.357, "beta": 95.42}, "sites": [["Sc", "4e", 0, 0.1616, 0.25], ["Sc", "8f", 0.1397, 0.1662, 0.9609], ["Sc", "8f", 0.2164, 0.3313, 0.3256], ["Zr", "8f", 0.0681, 0.3352, 0.605]], "relaxed_in": "r²SCAN", "starting_structure": "a guess, made by putting other elements into another crystal's structure, and relaxing or resizing it with learned potentials"}, "values": {"log_moment_slope_with_log_volume": 2.2, "hydrostatic_bulk_modulus_GPa": 65.5}, "ground_state": {"method": "r²SCAN", "program": "dft", "energy_above_hull_meV_per_atom": 15, "magnetic_order": "antiferromagnetic", "kind_of_order_is_decided_in_this_method": false}, "notes_on_the_results": {"notes": ["With 2% less and more volume (steps of 0.02 in ln V), and the shape and atoms relaxed, in the same magnetic order, the pressure changes by +1.35 and −1.27 GPa, which is a bulk modulus of 65.5 GPa. Each 1% of volume changes a by 0.35%, b by 0.31% and c by 0.33%, and the angles too.", "The integral of the spin density's size, which is 0.33 μB per atom, changes by −4.18% when squeezed and by +4.61% when stretched, so d ln m/d ln V is 2.20.", "The remaining notes are on the crystal's structure and ground state.", "The magnetic order is undecided, since the lowest states are too close to rank with confidence. DFT often gives a metal weak moments that the real one lacks, so this one's may not be real."]}, "run_times": {"this_property": ["r²SCAN relaxation in a fixed cell, 7 runs (28 atoms, 140 k-points, spin-polarised): from 2.1 min (1 step) to 11 min (4 steps) on 16 vCPUs, summing to 44 min."]}}